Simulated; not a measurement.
{"formula": "TlRuH2Cl8", "space_group": "P-1", "property": "altermagnetism and spin splitting", "method": {"name": "r²SCAN+rVV10", "program": "dft", "known_error": "Its classing of a given order agreed with a second analysis for all 137 antiferromagnets in our tests, so it is as sure as the calculated order and structure."}, "notes": ["The values leave out spin–orbit coupling.", "The remaining notes are on the crystal's structure and ground state.", "Without a U, the gap in r²SCAN+rVV10 of a compound with moments on an open d shell can be several times too narrow.", "The magnetic orders were compared without spin–orbit coupling, which is strong on Ru, and can change which is lowest.", "r²SCAN+rVV10 can choose the wrong magnetic order, or give one to a crystal that really has none."], "values": {"is_altermagnet": false, "largest_spin_moment_within_a_sphere_μB": 0.73}, "structure": {"cell": {"a": 5.954, "b": 6.263, "c": 7.353, "alpha": 88.01, "beta": 88.27, "gamma": 84.94}, "sites": [["Tl", "1a", 0, 0, 0], ["Ru", "1b", 0, 0, 0.5], ["H", "2i", 0.2561, 0.3168, 0.2223], ["Cl", "2i", 0.2183, 0.817, 0.274], ["Cl", "2i", 0.2355, 0.8426, 0.727], ["Cl", "2i", 0.2277, 0.2857, 0.4683], ["Cl", "2i", 0.2764, 0.332, 0.0319]], "relaxed_in": "r²SCAN+rVV10", "starting_structure": "a calculated one from the Alexandria database"}, "ground_state": {"method": "r²SCAN+rVV10", "program": "dft", "energy_above_hull_meV_per_atom": 17, "magnetic_order": "antiferromagnetic"}, "notes_on_the_results": {"notes": ["In the calculated order, spins are opposed in all of the Ru–Ru pairs at 5.95 Å and in all at 6.26 Å. The real crystal's pattern can be another.", "It isn't an altermagnet, since a translation takes one spin's atoms to the other's, which makes the two spins' bands the same at every k-point. None of the orders that were searched is one."]}}